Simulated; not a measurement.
{"formula": "NiIr2Zn", "space_group": "Cm", "property": "orbital make-up of the electronic states", "method": {"name": "r²SCAN, with Löwdin's projections of the states", "program": "our DFT code", "known_error": "In our tests on 61 crystals, our DFT code and VASP agreed within 0.05 eV on a centre and 1 point on a share nine times in ten, but another choice of orbitals often changes a share by 10 to 60% of itself, and typically moves a centre by 0.1 eV, or by 0.3 for an early metal's d and 0.7 for a metal's p."}, "notes": ["Our DFT code projects the states on free atoms' orbitals, made orthogonal by Löwdin's method, and our own script averages over energy, so counts and shares are approximate.", "A shell's centre is the mean energy of the middle 80% of its filled states, over all its element's atoms, and its marks are the means around their 10% and 90% points. Its count includes its share of the bonds, so a formally empty shell has one too.", "In our tests against measurement (in arXiv:1505.05245 and arXiv:2007.11150), r²SCAN put the d states of Zn and Cd 1.6 to 3.2 eV too high.", "Energies are from the Fermi level, and states are counted down to −12 eV, or −17 for Zn 3d. A shell may have gaps between its marks, so its centre is a mean and needn't be a level. Weight in a distant band can pull a mark far out, and the centre too.", "Densities of states are of both spins, and are converged to about 5%, except beside narrow peaks and in dips. Those at the Fermi level are averaged over about 0.1 eV, so beside a steep edge they take in its tail.", "The rest of the states lies in shells that aren't named, such as most elements' outer s, or in no orbital, as between the atoms. Most metals' empty p shells aren't projected on, so their neighbours' counts and shares take in part of that weight.", "These states are calculated without spin–orbit coupling, which would split Ir 5d."], "structure": {"cell": {"a": 8.796, "b": 2.724, "c": 4.471, "beta": 100.41}, "sites": [["Ni", "2a", 0, 0, 0], ["Ir", "2a", 0.2534, 0, 0.7219], ["Ir", "2a", 0.5068, 0, 0.5096], ["Zn", "2a", 0.7511, 0, 0.2146]], "relaxed_in": "r²SCAN", "starting_structure": "a calculated one from the Alexandria database"}, "values": {"filled_shells": {"Ni 3d": {"electrons_per_atom": 8.9, "centre_eV": -1.77, "lower_mark_eV": -3.9, "upper_mark_eV": -0.6}, "Ir 5d": {"electrons_per_atom": 8.1, "centre_eV": -3.55, "lower_mark_eV": -6.4, "upper_mark_eV": -0.7}, "Zn 3d": {"electrons_per_atom": 10.0, "centre_eV": -7.4, "lower_mark_eV": -7.9, "upper_mark_eV": -6.2}}, "states_at_the_fermi_level_per_eV_per_atom": 0.62, "mean_states_per_eV_per_atom_in_ranges_from_the_fermi_level": {"−1.5 to 0 eV": 1.29, "−0.3 to 0 eV": 0.89, "0 to 0.3 eV": 0.58, "0 to 1.5 eV": 0.63}, "shares_at_the_fermi_level_percent": {"Ir 5d": 62, "Ni 3d": 28, "Zn 3d": 1, "the rest": 9}, "states_at_the_fermi_level_per_eV_per_atom_of_its_element": {"Ni 3d": 0.7, "Ir 5d": 0.77, "Zn 3d": 0.02}}, "ground_state": {"method": "r²SCAN", "program": "our DFT code", "energy_above_hull_meV_per_atom": 44, "magnetic_order": "none"}, "notes_on_the_results": {"notes": ["Within 1.5 eV of the Fermi level the density of states, per eV and atom and averaged over about 0.1 eV, is highest (1.74) at −1.40 eV. Within 1.5 eV of the Fermi level it is lowest (0.38) at the upper end of that range."]}, "run_times": {"this_property": ["Our DFT code, r²SCAN single point with density of states (4 atoms, 1,568 k-points, 9,375-point k-mesh for the density of states): 69 s on 16 vCPUs (Intel Xeon)."]}}